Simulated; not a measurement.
{"formula": "LaSc3Cu8", "space_group": "P3m1", "property": "plasma frequency and Fermi velocity", "method": {"name": "r²SCAN", "program": "The DFT code and BoltzTraP2 26.3.1", "known_error": "In our tests on 28 metals, its plasma frequencies missed the measured ones by 13% in the median and were mostly too high, most of all in the magnets Fe and FeSn, at 1.7 and 2.6 times the measured."}, "notes": ["BoltzTraP2 interpolated the bands from 357 irreducible k-points. The sums over the Fermi surface are at 300 K, without spin–orbit coupling. The plasma frequency is Drude's, unscreened. All electrons are taken to have one mean free path λ, which isn't calculated. Correlations that make electrons heavier are left out."], "structure": {"cell": {"a": 5.098, "c": 8.339}, "sites": [["La", "1a", 0, 0, 0], ["Sc", "1a", 0, 0, 0.4022], ["Sc", "1b", "1/3", "2/3", 0.4888], ["Sc", "1b", "1/3", "2/3", 0.8623], ["Cu", "1c", "2/3", "1/3", 0.4321], ["Cu", "1c", "2/3", "1/3", 0.9362], ["Cu", "3d", 0.4986, 0.5014, 0.1967], ["Cu", "3d", 0.8309, 0.1691, 0.6794]], "relaxed_in": "r²SCAN", "starting_structure": "a calculated one from the Alexandria database"}, "values": {"plasma_frequency_eV": 3.39, "rms_fermi_velocity_1e5_m_per_s": 3.25, "resistivity_times_mean_free_path_1e-16_ohm_m2": 14.6, "lowest_plasma_frequency_eV": 2.33, "highest_plasma_frequency_eV": 3.81, "resistivity_times_mean_free_path_along_best_axis_1e-16_ohm_m2": 11.8, "resistivity_times_mean_free_path_along_worst_axis_1e-16_ohm_m2": 28.1}, "ground_state": {"method": "r²SCAN", "program": "dft", "energy_above_hull_meV_per_atom": 54, "magnetic_order": "none"}, "notes_on_the_results": {"notes": ["The plasma frequency is 3.81 eV in the ab plane and 2.33 along c, with a root mean square of 3.39. On their own k-mesh, these sums have 0.65 states per eV and atom at the Fermi level.", "The resistivity times λ is 11.8 × 10⁻¹⁶ Ω m² in the ab plane and 28.1 along c, with a harmonic mean of 14.6."]}, "run_times": {"this_property": ["r²SCAN single point with band energies (12 atoms, 288 k-points, bands at 54 k-points): 46 s on 4 vCPUs (Intel Xeon).", "r²SCAN single point with band energies, 4 runs (12 atoms, 288 k-points): from 36 s (bands at 147 k-points) to 65 s (bands at 320 k-points) on 16 vCPUs (Intel Xeon), summing to 3.6 min.", "BoltzTraP2, band interpolation and Boltzmann transport, 3 runs (12 atoms, 8 bands): from 3 s (147 irreducible k-points) to 4 s (54 irreducible k-points) on 4 vCPUs (AMD EPYC), summing to 10 s.", "Together these used 62 vCPU-minutes."]}}